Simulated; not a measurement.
{"formula": "BaPd2S4", "space_group": "P2_1/m", "property": "point defect", "of": {"defect": "Cl on S's site", "site": ["S", "2e", 0.7964, 0.25, 0.5094]}, "method": {"name": "r²SCAN supercell at one k-point, searched from several starting structures in PBEsol, corrected for its size, and set against HSE06's band edges", "program": "VASP 6.6.1, with our DFT code for the band edges and the permittivity, and pydefect 0.10.1 for the correction", "known_error": "Twenty donors' levels were 0.15 eV from measured ones on average, but the seven deeper than 0.1 eV were 0.4 off and the worst 1.4; formation energies were 0.5 eV off for Schottky and Frenkel pairs, nearly all in halides, and a like calculation of neutral oxygen vacancies was 0.8 eV off."}, "notes": ["Cl₂ is taken as no richer than at 1000 K and 1 bar, and all else is at 0 K.", "Only the nearest neighbours are listed, so longer bonds may be left out."], "values": {"host_band_gap_eV": 1.78, "stable_charges": [1, 0, -1], "transition_levels": [{"charges": "+1/0", "above_valence_band_eV": 0.74, "below_conduction_band_eV": 1.04}, {"charges": "0/-1", "above_valence_band_eV": 1.27, "below_conduction_band_eV": 0.51}], "formation_energy_with_fermi_level_at_valence_band_top_eV": {"+1": 0.58, "0": 1.32, "-1": 2.6}, "formation_energy_with_fermi_level_in_mid_gap_eV": 1.32, "growth_for_these_energies": {"favours_the_defect": "most", "chemical_potentials_from_elements_at_0_K_eV": {"Cl": -1.93, "S": -0.1}, "in_equilibrium_with": ["solid PdS from the Materials Project", "solid BaCl₂ from the Materials Project"]}, "unpaired_electrons": {"+1": 0, "0": 1, "-1": 0}, "capture_of_a_carrier": {"charge_before": 1, "captures": "electron", "zero_phonon_line_eV": 1.04, "relaxation_energy_eV": 0.45, "mean_phonon_energy_meV": 21, "huang_rhys_factor": 21.8, "classical_barrier_to_nonradiative_capture_eV": 0.19, "emission_peak_if_radiative_eV": 0.59, "emission_width_at_300_K_eV": 0.37}}, "structure": {"cell": {"a": 6.753, "b": 6.82, "c": 7.269, "beta": 110.05}, "sites": [["Ba", "2e", 0.285, 0.25, 0.4945], ["Pd", "2a", 0, 0, 0], ["Pd", "2e", 0.517, 0.25, 0.0109], ["S", "2e", 0.0263, 0.25, 0.7876], ["S", "2e", 0.7964, 0.25, 0.5094], ["S", "4f", 0.3675, 0.0046, 0.1443]], "relaxed_in": "r²SCAN", "starting_structure": "a calculated one from the Materials Project"}, "ground_state": {"method": "r²SCAN", "program": "our DFT code", "energy_above_hull_meV_per_atom": 0, "magnetic_order": "none"}, "notes_on_the_results": {"notes": ["Charges from +1 to −1 were calculated, in a supercell of 56 atoms whose images lie 10.5 Å apart. There, at one mean-value k-point, away from Γ, VASP relaxed 13 defect structures with PBEsol, and then, with r²SCAN, the best at each charge that the defect held. A relaxation stops, often at its first step in the second functional, once it is predicted to gain under 4 meV more in the first or 8 meV in the second, and that gain is counted. One that runs out of steps may have up to 50 meV left. The size correction (after Kumagai and Oba) uses a static permittivity of 12.5 to 15.5 by axis. Of three sites it is on the one that is lowest at a charge of +1, by 0.42 and 0.98 eV in PBEsol. Its other charges were started only there, and on another site its levels may differ.", "Aligned by the mean electrostatic potential, HSE06's valence-band top lies 0.50 eV below r²SCAN's, and its conduction-band bottom 0.21 eV above r²SCAN's, whose gap is 1.07 eV with the supercell's settings. Unless it is said below, a deep level stays put while those edges move, so its depth changes by that edge's shift.", "At a charge of +1, it has 1 S at 2.63 Å, where S had 1 S at 2.09 Å. At a charge of 0, with one unpaired electron and 68% of the atoms' spin on one S and one Pd, it has 3 S at 2.92 to 3.40 Å, 1 Pd at 2.98 Å and 3 Ba at 3.16 to 3.54 Å, where S had 1 S at 2.09 Å and 3 Ba at 3.34 to 3.45 Å, and lies 0.6 Å off the site. At a charge of −1, it has 1 Pd at 2.81 Å, 2 Ba at 3.01 to 3.22 Å and 2 S at 3.06 to 3.23 Å, where S had 1 S at 2.09 Å, and lies 1.2 Å off the site.", "At a charge of +1 the defect can capture an electron from the conduction-band bottom, which frees 1.04 eV. The atoms then move, by 3.8 amu^½ Å in mass-weighted distance, and give 0.45 eV to phonons, so the emission peaks at 0.59 eV. Of that relaxation, 0.06 eV is the correction for the cell's size, mostly for the ions' polarisation beyond it. The motion and its forces are only those within the cell. By the forces that set off that motion, the phonons' mean energy is 21 meV, and so the Huang–Rhys factor is 22. That makes the band 0.23 eV wide at half its height in the cold, and 0.37 eV at 300 K. The two states' parabolas cross 0.19 eV up, which is the classical barrier to capture without light. Any error in HSE06's gap passes into these energies. Stiff modes rule the phonons' mean energy, so the Huang–Rhys factor is a lower bound. In our tests in GaN, this method's emission peaks were 0.15 to 0.9 eV too low.", "The remaining notes are on the crystal's structure and ground state.", "At its size, the gap in r²SCAN is typically 20 to 40% too narrow, by our tests, and can be under half the real one."]}, "run_times": {"this_property": ["Our DFT code, r²SCAN single point (14 atoms, 36 k-points): 8 s on 4 vCPUs (AMD EPYC).", "Our DFT code, HSE06 single point with band energies (14 atoms, 48 k-points, bands at 3 k-points): 3.5 min on 16 vCPUs (AMD EPYC).", "Our DFT code, r²SCAN single point with band energies (14 atoms, 72 k-points, bands at 4 k-points): 13 s on 4 vCPUs (AMD EPYC).", "Our DFT code, r²SCAN DFPT Γ-point phonons, permittivity and Born charges with their ground state (14 atoms, 72 k-points, further k-points of its own for the field's response): 58 s on 16 vCPUs (AMD EPYC).", "pydefect, finite-size charge corrections, 13 runs: 2 s each on 4 vCPUs (AMD EPYC), summing to 26 s.", "Its runs, timed or not, include those on the perfect crystal, and any on an element, but not those behind its hull of competing phases."]}}